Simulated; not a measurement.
{"formula": "K2Mn(OH)6", "space_group": "R-3", "property": "effective masses", "method": {"name": "r²SCAN+U without spin–orbit coupling or phonons, as the bare bands' conductivity masses, averaged over each edge's carriers at 300 K", "program": "The DFT code and BoltzTraP2 26.3.1"}, "notes": ["A carrier's mass is the harmonic mean over directions.", "The distance to the next band is the least at one k-point, among the states within 0.1 eV of the edge.", "The moments are held in their order, which a real crystal may have lost at 300 K. Another order, even of nearly the same energy, can halve or double a heavy mass.", "These masses can depend strongly on the U, and with the same U two codes differed by a quarter in one of our tests. Real carriers in such a crystal may hop as small polarons, which are left out.", "The remaining notes are on the crystal's structure and ground state.", "In our tests on oxides, the gap in r²SCAN with a U missed measured ones by 0.5 eV on average, and was about as often too wide as too narrow.", "r²SCAN+U can choose the wrong magnetic order, or give one to a crystal that really has none."], "caution": "Some of these results are doubtful; see the notes after them.", "structure": {"cell": {"a": 6.353, "c": 12.38}, "sites": [["K", "6c", 0, 0, 0.2885], ["Mn", "3a", 0, 0, 0], ["O", "18f", 0.0556, 0.4699, 0.7554], ["H", "18f", 0.0229, 0.5784, 0.7988]], "relaxed_in": "r²SCAN+U (U = 1.7 eV on Mn)", "starting_structure": "a calculated one from the Open Quantum Materials Database"}, "values": {"electron_mass_mₑ": 4.2, "electron_masses_by_direction_mₑ": {"in the ab plane": 3.9, "along c": 5.2}, "electron_density_of_states_mass_mₑ": 6.2, "effective_density_of_conduction_states_at_300_K_per_cm3": 3.9e+20, "distance_to_the_next_conduction_band_of_its_spin_eV": 0.05, "hole_mass_mₑ": 25, "hole_masses_by_direction_mₑ": {"in the ab plane": 27, "along c": 22}, "hole_density_of_states_mass_mₑ": 26, "effective_density_of_valence_states_at_300_K_per_cm3": 3.3e+21, "distance_to_the_next_valence_band_of_its_spin_eV": 0.0}, "ground_state": {"method": "r²SCAN+U", "program": "dft", "energy_above_hull_meV_per_atom": 0, "magnetic_order": "antiferromagnetic"}, "notes_on_the_results": {"notes": ["Two bands of one spin meet at the valence top, to within 5 meV.", "The magnetic cell is twice as large as the crystal's primitive cell. That folds the bands, so the next band can be the same one, brought from another wavevector."], "on_the_method": {"known_error": "We have no test on magnets or on bands as narrow as its electrons' and holes', whose masses depend strongly on the functional and the U, and whose real carriers often hop as small polarons."}}, "run_times": {"this_property": ["r²SCAN+U single point with band energies, 6 runs (30 atoms, 200 k-points, spin-polarised): from 9 s (bands at 1 k-point) to 36 s (bands at 320 k-points) on 16 vCPUs, summing to 2.4 min.", "BoltzTraP2, band interpolation and Boltzmann transport (30 atoms, 24 bands, 268 irreducible k-points): 10 s on 4 vCPUs (Intel Xeon).", "Together these used 39 vCPU-minutes."]}}